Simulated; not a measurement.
{"formula": "BaLaAgCl6", "space_group": "P-31c", "property": "spin–orbit splittings at the band edges", "method": {"name": "r²SCAN with spin–orbit coupling", "program": "dft", "known_error": "In our tests on 11 semiconductors with no atom heavier than tellurium, r²SCAN's split-off energies were typically 5% under the measured ones (in Carrier and Wei, arXiv:cond-mat/0403409), while its gaps are usually too narrow, and its spin splittings have had only one test against measurement (Sakano et al., arXiv:1205.3005)."}, "notes": ["The bands, and so the gap, were made self-consistent with spin–orbit coupling, with no atom moved.", "The crystal has an inversion, which with time reversal keeps every level twofold, so no band's spins are split.", "The remaining notes are on the crystal's structure and ground state.", "r²SCAN+rVV10 puts Cu's and Ag's filled d levels too high, so such a compound's gap is typically 1 to 2 eV too narrow, and can close."], "values": {"r²SCAN_gap_without_the_coupling_eV": 3.85, "r²SCAN_gap_with_the_coupling_eV": 3.74, "valence_top_at": "H", "conduction_bottom_at": "M", "valence_spin_splitting_meV": 0, "valence_spin_splitting_coefficient_α_eV_Å": 0, "conduction_spin_splitting_meV": 0, "conduction_spin_splitting_coefficient_α_eV_Å": 0}, "structure": {"cell": {"a": 6.983, "c": 13.551}, "sites": [["Ag", "2c", "1/3", "2/3", 0.25], ["Ba", "2b", 0, 0, 0], ["La", "2d", "2/3", "1/3", 0.25], ["Cl", "12i", -0.0053, 0.3541, 0.631]], "relaxed_in": "r²SCAN+rVV10", "starting_structure": "a calculated one from the Alexandria database"}, "ground_state": {"method": "r²SCAN+rVV10", "program": "dft", "energy_above_hull_meV_per_atom": 118, "magnetic_order": "none"}, "notes_on_the_results": {"notes": ["Without the coupling, neither edge is a threefold level that lies clear of the other bands, so no split-off energy is given."]}, "run_times": {"this_property": ["r²SCAN single point, 2 runs (18 atoms): 22 s (32 k-points) and 37 s (75 k-points) on 4 vCPUs (Intel Xeon).", "r²SCAN single point with band energies (18 atoms, 32 k-points, bands at 30 k-points): 14 s on 16 vCPUs (Intel Xeon).", "r²SCAN single point with band energies (18 atoms, 32 k-points, bands at 16 k-points): 59 s on 4 vCPUs (Intel Xeon).", "r²SCAN+SOC single point with band energies (18 atoms, 32 k-points, with a search for the band edges over many further k-points): 31 s on 16 vCPUs (Intel Xeon).", "Together these used 20 vCPU-minutes."]}}